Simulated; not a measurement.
{"formula": "Cs2SiF6", "space_group": "Fm-3m", "property": "phonon spectrum", "method": {"name": "harmonic phonons by finite displacements in r²SCAN", "program": "Our DFT code for the forces and phonopy 4.13 for the interpolation, with our own scripts for the force constants and sums", "known_error": "In our tests of r²SCAN on insulators without moments, the highest optical frequency at Γ, without any longitudinal shift, was typically 1.3% from the measured one (91 crystals) and the entropy at 298 K 1.2% (62), with nine in ten within about 6 and 4%, but one soft polar mode was 30% too low."}, "notes": ["The force constants are from frozen waves at 8 distinct wavevectors, on a superlattice that is at least 25 Å across.", "The LO–TO splitting is from Born charges and ε∞ found by perturbation theory in our DFT code with r²SCAN.", "The optical frequencies at Γ are without the shift of the longitudinal modes.", "The sums over the modes are given whether or not the crystal survives to each temperature, and leave out anharmonicity and thermal expansion.", "An instability between the calculated wavevectors could be missed, as could a weak one to a uniform strain.", "The Debye temperature is that of a Debye spectrum with the same mean frequency, and can lie far from the usual one, which rests on the sound waves.", "The dispersion's lines are in the reciprocal axes of the conventional cell, and run from Γ up to the wave that doubles the primitive cell. At ζ = 0 the longitudinal modes have their shift for that direction.", "The remaining notes are on the crystal's structure and ground state.", "The gap of a halide in r²SCAN is typically 25 to 35% too narrow, by our tests."], "caution": "The crystal's structure or ground state is in some doubt; see the notes after the results.", "structure": {"cell": {"a": 8.885}, "sites": [["Cs", "8c", 0.25, 0.25, 0.25], ["Si", "4a", 0, 0, 0], ["F", "24e", 0.1913, 0, 0]], "relaxed_in": "r²SCAN", "starting_structure": "a measured one from the Crystallography Open Database"}, "values": {"has_imaginary_modes": false, "highest_frequency_cm-1": 773, "optical_frequencies_at_gamma_cm-1": [66, 66, 66, 86, 86, 86, 94, 94, 94, 263, 263, 263, 393, 393, 393, 467, 467, 467, 468, 468, 638, 718, 718, 718], "highest_longitudinal_frequency_at_gamma_cm-1": 773, "frequencies_at_zone_boundary_cm-1": {"L": [33, 33, 59, 59, 66, 77, 87, 92, 92, 93, 93, 101, 263, 265, 265, 393, 393, 401, 468, 468, 472, 472, 476, 638, 713, 713, 762], "X": [50, 50, 50, 50, 52, 84, 90, 92, 92, 92, 92, 104, 265, 265, 266, 393, 393, 401, 466, 468, 468, 479, 484, 638, 718, 718, 749]}, "dispersion_cm-1": {"(ζ, 0, 0)": {"ζ = 0": [0, 0, 0, 66, 66, 66, 86, 86, 86, 94, 94, 135, 263, 263, 263, 393, 393, 393, 467, 467, 468, 468, 478, 638, 718, 718, 773], "ζ = 1/2": [26, 26, 50, 60, 64, 64, 88, 88, 88, 94, 94, 125, 264, 264, 265, 393, 393, 397, 467, 468, 468, 474, 480, 638, 718, 718, 762], "ζ = 1": [50, 50, 50, 50, 52, 84, 90, 92, 92, 92, 92, 104, 265, 265, 266, 393, 393, 401, 466, 468, 468, 479, 484, 638, 718, 718, 749]}, "(ζ, ζ, 0)": {"ζ = 0": [0, 0, 0, 66, 66, 66, 86, 86, 86, 94, 94, 135, 263, 263, 263, 393, 393, 393, 467, 467, 468, 468, 478, 638, 718, 718, 773], "ζ = 1/2": [34, 41, 58, 59, 63, 70, 88, 89, 92, 93, 95, 109, 264, 265, 265, 393, 396, 397, 468, 471, 471, 472, 476, 638, 713, 725, 753], "ζ = 1": [50, 50, 50, 50, 52, 84, 90, 92, 92, 92, 92, 104, 265, 265, 266, 393, 393, 401, 466, 468, 468, 479, 484, 638, 718, 718, 749]}, "(ζ, ζ, ζ)": {"ζ = 0": [0, 0, 0, 66, 66, 66, 86, 86, 86, 94, 94, 135, 263, 263, 263, 393, 393, 393, 467, 467, 468, 468, 478, 638, 718, 718, 773], "ζ = 1/4": [21, 21, 44, 64, 64, 66, 87, 89, 89, 94, 94, 123, 263, 264, 264, 393, 393, 397, 468, 468, 470, 470, 477, 638, 716, 716, 768], "ζ = 1/2": [33, 33, 59, 59, 66, 77, 87, 92, 92, 93, 93, 101, 263, 265, 265, 393, 393, 401, 468, 468, 472, 472, 476, 638, 713, 713, 762]}}, "density_of_states": {"bin_width_cm-1": 40, "percent_of_modes": [4, 17, 22, 1, 0, 0, 11, 0, 0, 11, 0, 18, 1, 0, 0, 4, 0, 5, 5, 1]}, "mean_frequency_cm-1": 298, "mean_frequency_by_element_cm-1": {"Cs": 62, "Si": 558, "F": 334}, "debye_temperature_of_the_mean_frequency_K": 572, "widest_gap_cm-1": 154, "branch_groups": [{"branches": 12, "range_cm-1": [0, 135], "kinetic_energy_percent": {"Cs": 50, "F": 45}}, {"branches": 3, "range_cm-1": [263, 266], "kinetic_energy_percent": {"F": 100}}, {"branches": 3, "range_cm-1": [393, 401], "kinetic_energy_percent": {"F": 100}}, {"branches": 5, "range_cm-1": [467, 484], "kinetic_energy_percent": {"F": 91}}, {"branches": 1, "range_cm-1": [638, 638], "kinetic_energy_percent": {"F": 100}}, {"branches": 3, "range_cm-1": [713, 773], "kinetic_energy_percent": {"Si": 64, "F": 36}}], "zero_point_energy_meV_per_atom": 55.5, "vibrational_free_energy_meV_per_atom": {"50 K": 54, "100 K": 50, "200 K": 32, "298 K": 6, "600 K": -112, "1000 K": -324}, "vibrational_entropy_J_per_K_mol_atoms": {"50 K": 5.5, "100 K": 12.1, "200 K": 21.9, "298 K": 29.2, "600 K": 44.6, "1000 K": 56.8}, "isochoric_heat_capacity_J_per_K_mol_atoms": {"50 K": 7.7, "100 K": 11.5, "200 K": 16.9, "298 K": 20.0, "600 K": 23.4, "1000 K": 24.3}, "isochoric_specific_heat_at_298_K_J_per_g_K": 0.442, "mean_on_site_force_constant_N_per_m": {"Cs": 35, "Si": 626, "F": 169}, "rms_displacement_along_one_axis_at_298_K_Å": {"Cs": 0.157, "Si": 0.14, "F": 0.169}, "rms_displacement_along_one_axis_at_0_K_Å": {"Cs": 0.049, "Si": 0.051, "F": 0.071}}, "measured": ["The measured highest infrared-active phonon that isn't an LO mode is 723 cm⁻¹, by infrared absorption, on a powder (Butucelba, thesis, 1971).", "A measured frequency includes anharmonicity, which a harmonic one leaves out, and a mode that the measurement doesn't see can lie higher."], "ground_state": {"method": "r²SCAN", "program": "our DFT code", "energy_above_hull_meV_per_atom": 0, "magnetic_order": "none"}, "notes_on_the_results": {"notes": ["The zone's boundary is listed only where a wave doubles the cell. The softest mode there has 65% of its kinetic energy on Cs and 28% on F, and moves the atoms mostly across the wavevector.", "The remaining notes are on the crystal's structure and ground state.", "Only estimates put some other structures of this formula higher, so one may still be lower. They rest partly on a stored DFT result in VASP's r²SCAN, shifted by a fit to the scale of our DFT code's r²SCAN, and partly on a structure that a learned potential relaxed, and DFT didn't."]}, "run_times": {"this_property": ["Our DFT code, r²SCAN single point, 12 runs: from 5 s (9 atoms, 4×4×4 k-mesh) to 26 s (18 atoms, 32 k-points) on 4 vCPUs (AMD EPYC), summing to 3.5 min.", "Our DFT code, r²SCAN single point, 24 runs (36 atoms, 16 k-points): 12 to 28 s each on 16 vCPUs (AMD EPYC), summing to 6.7 min.", "Our DFT code, r²SCAN DFPT permittivity and Born charges with their ground state (9 atoms, 4×4×4 k-mesh, further k-points of its own for the field's response): 13 s on 4 vCPUs (AMD EPYC).", "phonopy, phonon spectrum and thermal properties from given force constants (9 atoms): 2 s on 4 vCPUs (AMD EPYC).", "phonopy, phonon density of states from given force constants (9 atoms): 3 s on 4 vCPUs (AMD EPYC).", "phonopy, phonon dispersion from given force constants (9 atoms): 2 s on 4 vCPUs (AMD EPYC).", "Together these used 2.0 vCPU-hours."]}}